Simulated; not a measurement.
{"formula": "BiPdSbO6", "space_group": "P-31c", "property": "spin–orbit splittings at the band edges", "method": {"name": "r²SCAN with spin–orbit coupling", "program": "dft", "known_error": "In our tests on 11 semiconductors with no atom heavier than tellurium, r²SCAN's split-off energies were typically 5% under the measured ones (in Carrier and Wei, arXiv:cond-mat/0403409), while its gaps are usually too narrow, and its spin splittings have had only one test against measurement (Sakano et al., arXiv:1205.3005)."}, "notes": ["The bands, and so the gap, were made self-consistent with spin–orbit coupling, with no atom moved.", "The crystal has an inversion, which with time reversal keeps every level twofold, so no band's spins are split.", "The remaining notes are on the crystal's structure and ground state.", "In our tests on compounds of Rh, Ir, Pd, Pt or Au with oxygen or a halogen, the gap in r²SCAN was typically 30 to 50% narrower than HSE06's, which may itself be too wide."], "structure": {"cell": {"a": 5.239, "c": 9.979}, "sites": [["Bi", "2b", 0, 0, 0], ["Pd", "2c", "1/3", "2/3", 0.25], ["Sb", "2d", "2/3", "1/3", 0.25], ["O", "12i", 0.0008, 0.3648, 0.6404]], "relaxed_in": "r²SCAN", "starting_structure": "a calculated one from the Alexandria database"}, "values": {"r²SCAN_gap_without_the_coupling_eV": 1.51, "r²SCAN_gap_with_the_coupling_eV": 1.42, "valence_top_at": "Γ", "conduction_bottom_at": "M", "valence_spin_splitting_meV": 0, "valence_spin_splitting_coefficient_α_eV_Å": 0, "conduction_spin_splitting_meV": 0, "conduction_spin_splitting_coefficient_α_eV_Å": 0}, "ground_state": {"method": "r²SCAN", "program": "dft", "energy_above_hull_meV_per_atom": 0, "magnetic_order": "none"}, "notes_on_the_results": {"notes": ["Without the coupling, neither edge is a threefold level that lies clear of the other bands, so no split-off energy is given."]}, "run_times": {"this_property": ["r²SCAN+SOC single point with band energies (18 atoms, 48 k-points, with a search for the band edges over many further k-points): 14 s on 16 vCPUs (AMD EPYC)."]}}